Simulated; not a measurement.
{"formula": "MgSO4", "space_group": "Pnma", "property": "phonon spectrum", "method": {"name": "harmonic phonons by finite displacements in r²SCAN", "program": "The DFT code for the forces and phonopy 4.13 for the interpolation, with our own scripts for the force constants and sums", "known_error": "In our tests of r²SCAN on insulators without moments, the highest optical frequency at Γ, without any longitudinal shift, was typically 1.3% from the measured one (91 crystals) and the entropy at 298 K 1.2% (62), with nine in ten within about 6 and 4%, but one soft polar mode was 30% too low."}, "notes": ["The force constants are from frozen waves at 8 distinct wavevectors, on a superlattice that is at least 9 Å across.", "The LO–TO splitting is from Born charges and ε∞ found by perturbation theory with r²SCAN.", "The optical frequencies at Γ are without the shift of the longitudinal modes.", "On a superlattice under 10 Å across the displacements may be off by 5% or more, since it has few of the long waves on which they rest.", "The sums over the modes are given whether or not the crystal survives to each temperature, and leave out anharmonicity and thermal expansion.", "An instability between the calculated wavevectors could be missed, as could a weak one to a uniform strain.", "The Debye temperature is that of a Debye spectrum with the same mean frequency, and can lie far from the usual one, which rests on the sound waves.", "The dispersion's lines are in the reciprocal axes of the conventional cell, and run from Γ up to the wave that doubles the primitive cell. A point with * is interpolated, which is least sure for the lowest branches, and can make a real mode imaginary. At ζ = 0 the longitudinal modes have their shift for that direction. On a superlattice under 10 Å across, a low mode with * can be off by half or more, as one was in our test of HfVGe.", "Wavevectors q are in the reciprocal axes of the conventional cell.", "The remaining notes are on the crystal's structure and ground state.", "A crystal with this formula and space group has been made, but this one began from another, predicted structure, and needn't have the same arrangement of atoms.", "The gap in r²SCAN is typically 20 to 30% too narrow, by our tests."], "values": {"has_imaginary_modes": false, "highest_frequency_cm-1": 1312, "optical_frequencies_at_gamma_cm-1": [75, 112, 129, 137, 145, 146, 154, 170, 171, 173, 179, 184, 204, 209, 213, 219, 219, 223, 239, 241, 256, 272, 273, 281, 314, 317, 317, 319, 345, 348, 372, 395, 412, 427, 428, 441, 445, 507, 516, 526, 540, 582, 584, 608, 611, 611, 614, 615, 628, 682, 688, 697, 704, 997, 1003, 1005, 1008, 1021, 1032, 1069, 1082, 1152, 1171, 1182, 1183, 1198, 1210, 1229, 1304], "highest_longitudinal_frequency_at_gamma_cm-1": 1312, "frequencies_at_zone_boundary_cm-1": {"q = (1/2, 0, 0)": [48, 48, 65, 65, 110, 110, 137, 137, 155, 155, 162, 162, 193, 193, 197, 197, 211, 211, 217, 217, 225, 225, 233, 233, 272, 272, 316, 316, 318, 318, 320, 320, 371, 371, 427, 427, 443, 443, 443, 443, 512, 512, 536, 536, 583, 583, 610, 610, 614, 614, 624, 624, 685, 685, 705, 705, 1004, 1004, 1006, 1006, 1026, 1026, 1076, 1076, 1159, 1159, 1194, 1194, 1206, 1206, 1305, 1305], "q = (1/2, 0, 1/2)": [87, 87, 98, 98, 127, 127, 161, 161, 164, 164, 175, 175, 184, 184, 190, 190, 202, 202, 209, 209, 217, 217, 231, 231, 291, 291, 312, 312, 314, 314, 317, 317, 374, 374, 380, 380, 427, 427, 449, 449, 522, 522, 535, 535, 585, 585, 609, 609, 611, 611, 618, 618, 693, 693, 702, 702, 999, 999, 1005, 1005, 1047, 1047, 1052, 1052, 1190, 1190, 1197, 1197, 1219, 1219, 1276, 1276], "q = (0, 1/2, 0)": [88, 88, 90, 90, 123, 123, 127, 127, 156, 156, 172, 172, 191, 191, 204, 204, 216, 216, 228, 228, 257, 257, 258, 258, 280, 280, 291, 291, 309, 309, 313, 313, 365, 365, 399, 399, 436, 436, 444, 444, 516, 516, 526, 526, 594, 594, 603, 603, 616, 616, 618, 618, 694, 694, 694, 694, 999, 999, 1001, 1001, 1058, 1058, 1108, 1108, 1171, 1171, 1175, 1175, 1212, 1212, 1252, 1252], "q = (0, 0, 1/2)": [97, 97, 106, 106, 134, 134, 155, 155, 156, 156, 182, 182, 186, 186, 186, 186, 195, 195, 203, 203, 210, 210, 248, 248, 286, 286, 311, 311, 314, 314, 314, 314, 347, 347, 415, 415, 427, 427, 449, 449, 515, 515, 539, 539, 585, 585, 609, 609, 609, 609, 619, 619, 694, 694, 702, 702, 1000, 1000, 1005, 1005, 1047, 1047, 1052, 1052, 1175, 1175, 1207, 1207, 1229, 1229, 1271, 1271], "q = (1/2, 1/2, 0)": [102, 102, 102, 102, 119, 119, 119, 119, 168, 168, 168, 168, 199, 199, 199, 199, 213, 213, 213, 213, 254, 254, 254, 254, 280, 280, 280, 280, 312, 312, 312, 312, 391, 391, 391, 391, 439, 439, 439, 439, 522, 522, 522, 522, 598, 598, 598, 598, 617, 617, 617, 617, 694, 694, 694, 694, 1000, 1000, 1000, 1000, 1076, 1076, 1076, 1076, 1175, 1175, 1175, 1175, 1237, 1237, 1237, 1237], "q = (0, 1/2, 1/2)": [112, 112, 146, 146, 152, 152, 155, 155, 166, 166, 167, 167, 177, 177, 188, 188, 199, 199, 212, 212, 225, 225, 257, 257, 278, 278, 281, 281, 303, 303, 323, 323, 354, 354, 413, 413, 441, 441, 448, 448, 522, 522, 526, 526, 595, 595, 599, 599, 609, 609, 622, 622, 695, 695, 695, 695, 998, 998, 1002, 1002, 1062, 1062, 1065, 1065, 1173, 1173, 1211, 1211, 1235, 1235, 1243, 1243], "q = (1/2, 1/2, 1/2)": [123, 123, 123, 123, 155, 155, 155, 155, 156, 156, 156, 156, 190, 190, 190, 190, 213, 213, 213, 213, 236, 236, 236, 236, 278, 278, 278, 278, 319, 319, 319, 319, 380, 380, 380, 380, 443, 443, 443, 443, 525, 525, 525, 525, 596, 596, 596, 596, 617, 617, 617, 617, 695, 695, 695, 695, 1000, 1000, 1000, 1000, 1065, 1065, 1065, 1065, 1189, 1189, 1189, 1189, 1242, 1242, 1242, 1242]}, "dispersion_cm-1": {"(ζ, 0, 0)": {"ζ = 0": [0, 0, 0, 75, 112, 129, 137, 145, 146, 154, 170, 171, 173, 179, 184, 204, 209, 213, 219, 219, 223, 239, 241, 256, 272, 273, 291, 314, 317, 317, 319, 345, 348, 395, 412, 427, 428, 441, 445, 458, 507, 516, 526, 548, 582, 584, 608, 611, 611, 615, 620, 628, 682, 688, 704, 706, 1003, 1003, 1005, 1008, 1021, 1032, 1069, 1082, 1152, 1171, 1183, 1198, 1204, 1210, 1304, 1305], "ζ = 1/4*": [29, 33, 43, 80, 94, 135, 137, 139, 151, 154, 161, 169, 179, 183, 196, 202, 210, 212, 213, 221, 226, 232, 234, 247, 272, 272, 302, 315, 317, 317, 319, 337, 356, 385, 426, 427, 427, 441, 445, 454, 509, 515, 528, 544, 583, 584, 609, 611, 612, 615, 621, 627, 683, 687, 705, 706, 1003, 1004, 1005, 1007, 1023, 1030, 1071, 1080, 1154, 1166, 1187, 1198, 1204, 1209, 1304, 1305], "ζ = 1/2": [48, 48, 65, 65, 110, 110, 137, 137, 155, 155, 162, 162, 193, 193, 197, 197, 211, 211, 217, 217, 225, 225, 233, 233, 272, 272, 316, 316, 318, 318, 320, 320, 371, 371, 427, 427, 443, 443, 443, 443, 512, 512, 536, 536, 583, 583, 610, 610, 614, 614, 624, 624, 685, 685, 705, 705, 1004, 1004, 1006, 1006, 1026, 1026, 1076, 1076, 1159, 1159, 1194, 1194, 1206, 1206, 1305, 1305]}, "(0, ζ, 0)": {"ζ = 0": [0, 0, 0, 75, 112, 129, 137, 145, 146, 154, 170, 171, 173, 179, 184, 209, 213, 215, 219, 223, 239, 241, 241, 256, 272, 273, 281, 317, 317, 319, 345, 348, 368, 372, 395, 412, 427, 428, 445, 447, 507, 516, 526, 540, 582, 602, 608, 611, 611, 614, 615, 628, 682, 688, 697, 704, 997, 1003, 1005, 1008, 1032, 1069, 1082, 1139, 1152, 1171, 1182, 1183, 1198, 1210, 1229, 1304], "ζ = 1/4*": [44, 54, 70, 100, 115, 130, 133, 140, 143, 153, 162, 171, 190, 190, 203, 208, 209, 216, 225, 230, 231, 241, 255, 257, 268, 277, 285, 309, 310, 312, 334, 343, 362, 370, 395, 408, 430, 435, 443, 446, 510, 519, 523, 536, 584, 602, 606, 606, 613, 616, 617, 623, 686, 690, 696, 701, 997, 1001, 1001, 1005, 1044, 1067, 1090, 1126, 1161, 1171, 1179, 1180, 1202, 1222, 1224, 1286], "ζ = 1/2": [88, 88, 90, 90, 123, 123, 127, 127, 156, 156, 172, 172, 191, 191, 204, 204, 216, 216, 228, 228, 257, 257, 258, 258, 280, 280, 291, 291, 309, 309, 313, 313, 365, 365, 399, 399, 436, 436, 444, 444, 516, 516, 526, 526, 594, 594, 603, 603, 616, 616, 618, 618, 694, 694, 694, 694, 999, 999, 1001, 1001, 1058, 1058, 1108, 1108, 1171, 1171, 1175, 1175, 1212, 1212, 1252, 1252]}, "(0, 0, ζ)": {"ζ = 0": [0, 0, 0, 75, 112, 129, 137, 145, 146, 154, 170, 171, 173, 179, 185, 204, 209, 213, 219, 219, 223, 240, 241, 256, 273, 281, 310, 314, 317, 317, 319, 345, 348, 372, 412, 427, 428, 428, 441, 445, 507, 516, 531, 540, 582, 584, 608, 611, 614, 615, 618, 628, 688, 697, 701, 704, 997, 1003, 1008, 1008, 1021, 1032, 1069, 1082, 1152, 1182, 1183, 1198, 1210, 1229, 1257, 1312], "ζ = 1/4*": [50, 54, 80, 120, 122, 127, 138, 149, 153, 166, 171, 173, 176, 179, 182, 202, 205, 206, 211, 212, 213, 216, 251, 251, 280, 288, 309, 312, 315, 316, 317, 336, 347, 357, 410, 424, 426, 428, 444, 448, 510, 518, 535, 541, 583, 585, 608, 609, 610, 612, 618, 621, 687, 698, 703, 706, 998, 1003, 1005, 1006, 1029, 1037, 1062, 1072, 1163, 1181, 1195, 1203, 1214, 1244, 1249, 1295], "ζ = 1/2": [97, 97, 106, 106, 134, 134, 155, 155, 156, 156, 182, 182, 186, 186, 186, 186, 195, 195, 203, 203, 210, 210, 248, 248, 286, 286, 311, 311, 314, 314, 314, 314, 347, 347, 415, 415, 427, 427, 449, 449, 515, 515, 539, 539, 585, 585, 609, 609, 609, 609, 619, 619, 694, 694, 702, 702, 1000, 1000, 1005, 1005, 1047, 1047, 1052, 1052, 1175, 1175, 1207, 1207, 1229, 1229, 1271, 1271]}}, "density_of_states": {"bin_width_cm-1": 100, "percent_of_modes": [3, 18, 16, 10, 7, 9, 12, 1, 0, 2, 9, 5, 7, 0]}, "mean_frequency_cm-1": 522, "mean_frequency_by_element_cm-1": {"Mg": 302, "S": 700, "O": 532}, "debye_temperature_of_the_mean_frequency_K": 1001, "widest_gap_cm-1": 289, "branch_groups": [{"branches": 40, "range_cm-1": [0, 458], "kinetic_energy_percent": {"O": 61, "Mg": 29, "S": 11}}, {"branches": 4, "range_cm-1": [507, 548], "kinetic_energy_percent": {"O": 95}}, {"branches": 8, "range_cm-1": [582, 628], "kinetic_energy_percent": {"O": 76, "S": 21}}, {"branches": 4, "range_cm-1": [682, 708], "kinetic_energy_percent": {"O": 77, "S": 20}}, {"branches": 4, "range_cm-1": [997, 1008], "kinetic_energy_percent": {"O": 94}}, {"branches": 4, "range_cm-1": [1021, 1139], "kinetic_energy_percent": {"O": 57, "S": 42}}, {"branches": 8, "range_cm-1": [1152, 1312], "kinetic_energy_percent": {"O": 58, "S": 41}}], "zero_point_energy_meV_per_atom": 97.0, "vibrational_free_energy_meV_per_atom": {"50 K": 97, "100 K": 96, "200 K": 89, "298 K": 76, "600 K": 7, "1000 K": -135}, "vibrational_entropy_J_per_K_mol_atoms": {"50 K": 0.7, "100 K": 3.4, "200 K": 9.6, "298 K": 15.2, "600 K": 28.3, "1000 K": 39.7}, "isochoric_heat_capacity_J_per_K_mol_atoms": {"50 K": 1.9, "100 K": 6.1, "200 K": 12.1, "298 K": 15.7, "600 K": 21.2, "1000 K": 23.4}, "isochoric_specific_heat_at_298_K_J_per_g_K": 0.785, "mean_on_site_force_constant_N_per_m": {"Mg": 152, "S": 1293, "O": 387}, "rms_displacement_along_one_axis_at_298_K_Å": {"Mg": 0.088, "S": 0.076, "O": 0.097}, "rms_displacement_along_one_axis_at_0_K_Å": {"Mg": 0.053, "S": 0.041, "O": 0.059}, "rms_displacement_by_axis_at_298_K_Å": {"Mg": {"a": 0.087, "b": 0.087, "c": 0.089}, "S": {"a": 0.072, "b": 0.076, "c": 0.081}, "O": {"a": 0.096, "b": 0.099, "c": 0.097}}}, "measured": ["Measured on MgSO4 (phase not stated): heat capacity 23 cal/(mol K) (298 K).", "Measured on MgSO4 (phase not stated): heat capacity 96.5 J/(mol K) (298 K).", "Measured: highest zone-centre phonon 1256 cm⁻¹ (powder, Raman spectroscopy).", "Measured: standard entropy 91.62 J/(mol K) (298.15 K, critical compilation of calorimetric data).", "Measured: standard entropy 91.62 J/(mol K), or 15.27 J/(K·mol of atoms) (298.15 K, critical compilation of calorimetric data)."], "structure": {"cell": {"a": 9.795, "b": 5.896, "c": 4.84}, "sites": [["Mg", "4c", 0.2207, 0.25, 0.0626], ["S", "4c", 0.4048, 0.25, 0.6209], ["O", "4c", 0.0511, 0.25, 0.8241], ["O", "4c", 0.3796, 0.25, 0.3237], ["O", "8d", 0.1632, 0.5515, 0.2575]], "relaxed_in": "r²SCAN", "starting_structure": "a calculated one from the Alexandria database"}, "ground_state": {"method": "r²SCAN", "program": "dft", "energy_above_hull_meV_per_atom": 10, "magnetic_order": "none"}, "notes_on_the_results": {"notes": ["The zone's boundary is listed only where a wave doubles the cell. The softest mode there has 53% of its kinetic energy on O, 27% on S and 20% on Mg, and moves the atoms mostly along c.", "The remaining notes are on the crystal's structure and ground state.", "The crystal lies 10 meV per atom above another structure of this formula, a measured one (COD 2300128) in space group Cmcm."]}, "run_times": {"this_property": ["r²SCAN single point, 23 runs (24 atoms, 32 k-points): 27 to 36 s each on 4 vCPUs (Intel Xeon), summing to 12 min.", "r²SCAN single point, 69 runs (48 atoms, 16 k-points): 6 to 64 s each on 16 vCPUs, summing to 18 min.", "r²SCAN DFPT permittivity and Born charges with their ground state (24 atoms, 36 k-points, further k-points of its own for the field's response): 14 s on 16 vCPUs (Intel Xeon).", "phonopy, phonon spectrum and thermal properties from given force constants (24 atoms): 6 s on 4 vCPUs (AMD EPYC).", "phonopy, phonon density of states from given force constants (24 atoms): 3 s on 4 vCPUs (AMD EPYC).", "phonopy, phonon dispersion from given force constants (24 atoms): 2 s on 4 vCPUs (AMD EPYC).", "Together these used 5.6 vCPU-hours."]}}